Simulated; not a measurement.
{"material": "amorphous Al₁O₀.₃₃N₀.₇₈ on monolayer WSe₂", "family": "amorphous insulators on monolayer channels", "design": {"channel": "WSe2", "host": "Al", "guest": "Al", "share": 0.3, "nitrogen": 0.7}, "what": "one periodic stack of amorphous Al₁O₀.₃₃N₀.₇₈ and monolayer WSe₂, with two interfaces", "formula": "Al78W12H8N62O28Se24", "method": "A stack is periodic, with one perfect trigonal prismatic sheet of 12 formula units between the two faces of a film of the insulator. The film was melted and quenched alone by the learned potential PET-MAD, with every mass set to 25 u, and four hydrogens on each face, which extra anions balance (two H₂O in an oxide). Restraints kept it within 21 Å, the anions apart, and each hydrogen on an anion near its face. That potential, with D3's dispersion, laid the sheet on the film and set the stack's height. Then r²SCAN+rVV10 relaxed its atoms for up to about eight steps at Γ, and r²SCAN at one other k-point lined up the sheet and the film's middle by the potentials at their atoms. The insulator's edges are medians over 6 cells of the glass alone, which PET-MAD quenched and r²SCAN relaxed. They are from PBE0 with 1/ε∞ of exact exchange, in one snapshot of PET-MAD's zero-point and 300 K vibrations. The sheet is cut from the 2H crystal, as r²SCAN+rVV10 relaxes that. Its edges are the free sheet's in HSE06, each moved as spin–orbit coupling moves r²SCAN's. The code is our DFT code, but for the crystal, the spin–orbit shifts and the glass's ε∞, which are VASP's.", "check_against_measurements": {"summary": "This method failed its check, against 20 barriers for holes by photoemission on MoS₂ and WS₂ of one or more layers. A change of insulator was 1.31 eV off (root mean square), where 0.5 was allowed and predicting no change gives 1.28. The values were 1.0 eV off, and the worst, one each of TiO₂ and ZnO, 2.5 eV. Three changes of channel on silica were 0.95 eV off, against 0.57. Six conduction edges by internal photoemission were from 0.4 eV too low to 1.4 eV too high. These figures are from before hydrogen was tethered to the anions in the melt. The channel's gap, which the barrier for electrons subtracts, is unchecked, as are the density, the permittivity and the bonds.", "properties": {}}, "caveats": ["The barriers rest on the dipoles of the film's faces, which the potential and the assumed amount of hydrogen set, and the standard errors leave that out. The potential feels no long-range field, and nothing keeps a film unpolarised. So a stack's barriers are for the film's middle, between faces whose own can differ by 2 eV. An insulator that is grown on a sheet may meet it quite differently, and its screening of the sheet's gap isn't included.", "A stack has a gap if r²SCAN gives it over 0.3 eV at its one k-point. The others are averaged in, and the mean is unsound if they are the majority.", "By our own rule, a cell is partly crystallised if its cations' strongest Bragg peak is over half a perfect crystal's. Glassy ones have 0.15 to 0.4 of it, and some lie between.", "The hybrid's gaps of these glasses can miss those of real films by about 2 eV either way. Silica's is 9.9 eV against a measured 8.9 (Afanas'ev and Stesmans, 2000).", "The quick quench leaves defects in some films, such as molecules of water, or silicon with under four anions."], "this_stack": {"electron_barrier_ev": 0.368, "hole_barrier_ev": 2.232, "r2scan_gap_at_one_k_point_ev": 1.433}, "mean_of_all_stacks": {"electron_barrier_ev": 0.983, "hole_barrier_ev": 1.617, "percent_with_a_gap": 100.0}, "partly_crystallised": false, "strongest_bragg_peak_of_the_cations": 0.213, "closest_pair_across_without_hydrogen": {"atoms": "Se–Al", "angstrom": 2.65}, "hydrogens_on_no_anion": 0, "oxygens_with_two_or_more_hydrogens": 0, "quench_ps": 13.8, "structure_from_learned_potential": {"lattice_angstrom": [[11.424, 0.0, 0.0], [-5.712, 9.894, 0.0], [0.0, 0.0, 27.17]], "sites_fractional": [["W", 0.1741, 0.6652, 0.0578], ["Se", 0.8435, 0.3351, 0.9979], ["Se", 0.8431, 0.3351, 0.1202], ["W", 0.3437, 0.9999, 0.0584], ["Se", 0.0093, 0.6701, 0.9982], ["Se", 0.01, 0.6672, 0.1203], ["W", 0.1765, 0.1697, 0.0589], ["Se", 0.8435, 0.8353, 0.9985], ["Se", 0.8413, 0.8331, 0.1211], ["W", 0.3425, 0.5005, 0.0583], ["Se", 0.0081, 0.1662, 0.9981], ["Se", 0.0097, 0.168, 0.1209], ["W", 0.5099, 0.8333, 0.0581], ["Se", 0.1745, 0.4988, 0.9968], ["Se", 0.1765, 0.5011, 0.1198], ["W", 0.5094, 0.3355, 0.0584], ["Se", 0.1756, 0.0007, 0.9979], ["Se", 0.1798, 0.0041, 0.1192], ["W", 0.6758, 0.6677, 0.0589], ["Se", 0.3425, 0.3339, 0.9969], ["Se", 0.3435, 0.3357, 0.1199], ["W", 0.8419, 0.0009, 0.0601], ["Se", 0.51, 0.667, 0.997], ["Se", 0.5085, 0.667, 0.1197], ["W", 0.6768, 0.1676, 0.059], ["Se", 0.3425, 0.833, 0.9965], ["Se", 0.3406, 0.8291, 0.1173], ["W", 0.8435, 0.5023, 0.0588], ["Se", 0.5093, 0.1672, 0.9979], ["Se", 0.5102, 0.169, 0.119], ["W", 0.0092, 0.8342, 0.0599], ["Se", 0.6771, 0.5015, 0.9974], ["Se", 0.6759, 0.5011, 0.12], ["W", 0.0095, 0.3335, 0.0591], ["Se", 0.6775, 0.0018, 0.9976], ["Se", 0.672, 0.9999, 0.1211], ["N", 0.7204, 0.4246, 0.3427], ["Al", 0.5486, 0.5031, 0.577], ["N", 0.0322, 0.1254, 0.3097], ["O", 0.5175, 0.5817, 0.7733], ["Al", 0.54, 0.0601, 0.2236], ["O", 0.1395, 0.6559, 0.2235], ["N", 0.0504, 0.0466, 0.4202], ["O", 0.2663, 0.5792, 0.7582], ["Al", 0.8631, 0.1964, 0.402], ["Al", 0.113, 0.041, 0.2806], ["Al", 0.9176, 0.3448, 0.5972], ["N", 0.3868, 0.9214, 0.4851], ["N", 0.4604, 0.7098, 0.6888], ["Al", 0.4159, 0.8751, 0.4231], ["Al", 0.3671, 0.4897, 0.491], ["N", 0.8023, 0.1279, 0.3378], ["N", 0.0946, 0.9163, 0.7306], ["O", 0.5787, 0.8625, 0.5215], ["O", 0.9587, 0.3192, 0.4877], ["N", 0.3726, 0.9648, 0.2038], ["Al", 0.5968, 0.2997, 0.298], ["Al", 0.3381, 0.3068, 0.288], ["N", 0.2882, 0.8609, 0.7748], ["O", 0.8233, 0.1049, 0.7582], ["Al", 0.2312, 0.2269, 0.8178], ["O", 0.8765, 0.907, 0.8096], ["O", 0.1621, 0.6343, 0.844], ["N", 0.5274, 0.4948, 0.5072], ["Al", 0.0627, 0.8396, 0.5671], ["Al", 0.0451, 0.9534, 0.67], ["Al", 0.8812, 0.5865, 0.346], ["Al", 0.5267, 0.4778, 0.8228], ["Al", 0.2848, 0.9744, 0.724], ["Al", 0.6164, 0.238, 0.5711], ["N", 0.6608, 0.4123, 0.5906], ["Al", 0.3132, 0.9729, 0.3387], ["Al", 0.6363, 0.2867, 0.3885], ["O", 0.2927, 0.8445, 0.293], ["O", 0.518, 0.3939, 0.2866], ["N", 0.1288, 0.9352, 0.3301], ["N", 0.7565, 0.2029, 0.5743], ["N", 0.1631, 0.5511, 0.6437], ["N", 0.0488, 0.3086, 0.3799], ["O", 0.578, 0.9731, 0.269], ["N", 0.6379, 0.0546, 0.6802], ["Al", 0.1174, 0.18, 0.3737], ["N", 0.3555, 0.5032, 0.4264], ["Al", 0.2561, 0.0214, 0.2139], ["Al", 0.9529, 0.6736, 0.4612], ["Al", 0.0968, 0.6348, 0.6], ["O", 0.0632, 0.8253, 0.501], ["O", 0.0972, 0.636, 0.4685], ["N", 0.3554, 0.1631, 0.7196], ["Al", 0.0149, 0.7441, 0.7555], ["N", 0.2823, 0.1517, 0.2555], ["Al", 0.7584, 0.71, 0.7127], ["Al", 0.308, 0.7923, 0.2308], ["Al", 0.7057, 0.6658, 0.5055], ["N", 0.7977, 0.0748, 0.458], ["Al", 0.4499, 0.4215, 0.3966], ["N", 0.3978, 0.4823, 0.6069], ["Al", 0.7134, 0.4292, 0.6601], ["N", 0.7701, 0.8139, 0.4646], ["N", 0.793, 0.5603, 0.4955], ["O", 0.8775, 0.4358, 0.6452], ["Al", 0.8404, 0.5267, 0.5583], ["N", 0.5178, 0.1406, 0.3426], ["Al", 0.2219, 0.4442, 0.5963], ["O", 0.0073, 0.0945, 0.5275], ["Al", 0.4526, 0.0917, 0.5061], ["N", 0.1123, 0.1789, 0.7663], ["N", 0.2365, 0.7932, 0.5674], ["Al", 0.0567, 0.2679, 0.5256], ["Al", 0.7692, 0.761, 0.2648], ["Al", 0.2992, 0.9635, 0.6121], ["Al", 0.9792, 0.2558, 0.3145], ["N", 0.3178, 0.4188, 0.7057], ["N", 0.2123, 0.4522, 0.5234], ["N", 0.1797, 0.0527, 0.8365], ["O", 0.3418, 0.9143, 0.6693], ["O", 0.9687, 0.3184, 0.7084], ["Al", 0.6413, 0.5535, 0.3148], ["Al", 0.5364, 0.7389, 0.7519], ["N", 0.5872, 0.6617, 0.2778], ["N", 0.1422, 0.9709, 0.6122], ["O", 0.5396, 0.8858, 0.6054], ["Al", 0.0553, 0.5365, 0.2671], ["Al", 0.6184, 0.406, 0.482], ["Al", 0.7032, 0.0668, 0.62], ["N", 0.6336, 0.2903, 0.8923], ["N", 0.6572, 0.2237, 0.2524], ["N", 0.9855, 0.4955, 0.5566], ["N", 0.3188, 0.6047, 0.3377], ["Al", 0.4895, 0.8841, 0.6711], ["Al", 0.1891, 0.6657, 0.7817], ["Al", 0.2209, 0.9074, 0.8321], ["N", 0.9118, 0.7092, 0.4004], ["Al", 0.7715, 0.2143, 0.488], ["Al", 0.0054, 0.6114, 0.857], ["N", 0.5675, 0.1242, 0.7804], ["N", 0.0286, 0.7743, 0.8278], ["Al", 0.0437, 0.7776, 0.2874], ["N", 0.2977, 0.4228, 0.2508], ["N", 0.0439, 0.2871, 0.5929], ["N", 0.4501, 0.0677, 0.5727], ["N", 0.2986, 0.3171, 0.3552], ["Al", 0.661, 0.8948, 0.4609], ["Al", 0.9268, 0.0106, 0.4686], ["Al", 0.6604, 0.843, 0.5751], ["N", 0.8253, 0.6527, 0.7602], ["N", 0.4238, 0.7303, 0.2283], ["Al", 0.2334, 0.2264, 0.7079], ["Al", 0.7569, 0.462, 0.8777], ["Al", 0.9894, 0.1099, 0.6063], ["Al", 0.5375, 0.1876, 0.8414], ["Al", 0.4686, 0.9456, 0.8029], ["N", 0.5931, 0.5942, 0.3773], ["Al", 0.2342, 0.7149, 0.3411], ["N", 0.8447, 0.6734, 0.2928], ["N", 0.6125, 0.245, 0.5009], ["O", 0.0065, 0.3703, 0.2684], ["O", 0.9067, 0.5609, 0.9098], ["Al", 0.7974, 0.6962, 0.621], ["Al", 0.2851, 0.5701, 0.6922], ["Al", 0.4424, 0.8893, 0.5513], ["O", 0.7103, 0.8213, 0.7342], ["Al", 0.8469, 0.9967, 0.3145], ["N", 0.05, 0.627, 0.321], ["Al", 0.0749, 0.4922, 0.5022], ["N", 0.9404, 0.6814, 0.5956], ["N", 0.6925, 0.5886, 0.8581], ["Al", 0.0495, 0.9964, 0.7846], ["O", 0.8552, 0.4732, 0.8235], ["Al", 0.5252, 0.2462, 0.7482], ["Al", 0.9826, 0.1815, 0.7252], ["Al", 0.747, 0.9402, 0.7829], ["Al", 0.8434, 0.7318, 0.8218], ["N", 0.341, 0.3972, 0.8305], ["O", 0.8045, 0.9908, 0.6015], ["N", 0.4012, 0.0012, 0.8594], ["O", 0.7611, 0.2695, 0.4223], ["Al", 0.6474, 0.1048, 0.3117], ["Al", 0.2061, 0.7987, 0.4978], ["O", 0.5338, 0.3287, 0.8066], ["N", 0.0515, 0.1189, 0.6715], ["N", 0.6894, 0.7002, 0.5716], ["N", 0.0762, 0.8962, 0.2336], ["Al", 0.4761, 0.5325, 0.6684], ["Al", 0.7061, 0.1645, 0.734], ["O", 0.838, 0.8739, 0.3582], ["Al", 0.3332, 0.4719, 0.7726], ["N", 0.7028, 0.3477, 0.7212], ["N", 0.7853, 0.9218, 0.2537], ["N", 0.5359, 0.8241, 0.4132], ["Al", 0.0094, 0.8998, 0.3807], ["O", 0.5368, 0.3415, 0.4238], ["N", 0.2782, 0.8463, 0.3878], ["O", 0.875, 0.8199, 0.6659], ["Al", 0.7575, 0.7354, 0.4004], ["Al", 0.5974, 0.831, 0.2507], ["Al", 0.2299, 0.4397, 0.3747], ["Al", 0.0107, 0.4771, 0.6894], ["Al", 0.832, 0.4913, 0.7611], ["N", 0.6615, 0.5698, 0.6668], ["N", 0.0273, 0.5931, 0.7396], ["Al", 0.4675, 0.6595, 0.3854], ["Al", 0.4017, 0.603, 0.273], ["N", 0.5675, 0.8637, 0.7986], ["H", 0.1966, 0.3898, 0.2487], ["H", 0.3253, 0.4198, 0.2152], ["H", 0.7488, 0.2833, 0.2365], ["H", 0.0095, 0.8607, 0.2052], ["H", 0.6598, 0.2478, 0.9197], ["H", 0.6738, 0.6232, 0.8902], ["H", 0.414, 0.9839, 0.8953], ["H", 0.1359, 0.031, 0.8707]]}, "structure_after_r2scan": {"lattice_angstrom": [[11.424, 0.0, 0.0], [-5.712, 9.894, 0.0], [0.0, 0.0, 27.17]], "sites_fractional": [["W", 0.2026, 0.6646, 0.0565], ["Se", 0.8699, 0.3336, 0.9953], ["Se", 0.871, 0.3339, 0.1184], ["W", 0.3708, 0.9969, 0.0573], ["Se", 0.0376, 0.6673, 0.9958], ["Se", 0.0365, 0.6657, 0.1186], ["W", 0.2031, 0.1686, 0.0566], ["Se", 0.8702, 0.8325, 0.9953], ["Se", 0.8681, 0.8316, 0.1185], ["W", 0.3701, 0.4995, 0.0565], ["Se", 0.0361, 0.1657, 0.995], ["Se", 0.0363, 0.1665, 0.1187], ["W", 0.5367, 0.8308, 0.056], ["Se", 0.2028, 0.4984, 0.9948], ["Se", 0.2033, 0.4989, 0.1184], ["W", 0.5363, 0.3323, 0.0572], ["Se", 0.2034, 0.9991, 0.9961], ["Se", 0.2044, 0.002, 0.1171], ["W", 0.7026, 0.6654, 0.0567], ["Se", 0.371, 0.333, 0.995], ["Se", 0.37, 0.3339, 0.1185], ["W", 0.8704, 0.9996, 0.057], ["Se", 0.5367, 0.6649, 0.9946], ["Se", 0.5363, 0.6655, 0.1183], ["W", 0.704, 0.1663, 0.057], ["Se", 0.3695, 0.8313, 0.9945], ["Se", 0.37, 0.8281, 0.1167], ["W", 0.8706, 0.5005, 0.0567], ["Se", 0.5348, 0.1636, 0.9967], ["Se", 0.5376, 0.1651, 0.1184], ["W", 0.0353, 0.8314, 0.0572], ["Se", 0.7025, 0.4983, 0.9959], ["Se", 0.7034, 0.4994, 0.1186], ["W", 0.0366, 0.3323, 0.0567], ["Se", 0.7041, 0.0001, 0.9953], ["Se", 0.7019, 0.9981, 0.1186], ["N", 0.7138, 0.4242, 0.3436], ["Al", 0.5431, 0.503, 0.5776], ["N", 0.0282, 0.1245, 0.3103], ["O", 0.5111, 0.5825, 0.7732], ["Al", 0.5275, 0.0586, 0.2263], ["O", 0.1343, 0.6524, 0.2231], ["N", 0.0484, 0.0465, 0.4212], ["O", 0.2629, 0.5837, 0.7582], ["Al", 0.8585, 0.1968, 0.4029], ["Al", 0.1089, 0.04, 0.2808], ["Al", 0.9122, 0.3455, 0.5972], ["N", 0.3809, 0.9221, 0.485], ["N", 0.4567, 0.7112, 0.6885], ["Al", 0.41, 0.8751, 0.4228], ["Al", 0.3624, 0.491, 0.4915], ["N", 0.7986, 0.1278, 0.3387], ["N", 0.0899, 0.9191, 0.7316], ["O", 0.5704, 0.8602, 0.5213], ["O", 0.9531, 0.3192, 0.4888], ["N", 0.3649, 0.9602, 0.2029], ["Al", 0.59, 0.2986, 0.2991], ["Al", 0.3327, 0.3048, 0.2883], ["N", 0.2813, 0.8623, 0.7755], ["O", 0.8175, 0.1067, 0.7585], ["Al", 0.2232, 0.2303, 0.8199], ["O", 0.8709, 0.9086, 0.8101], ["O", 0.1546, 0.6322, 0.8439], ["N", 0.5221, 0.4943, 0.5077], ["Al", 0.0594, 0.8394, 0.5678], ["Al", 0.0401, 0.9553, 0.6708], ["Al", 0.8756, 0.5853, 0.3462], ["Al", 0.5188, 0.4789, 0.8233], ["Al", 0.2798, 0.9762, 0.7245], ["Al", 0.6095, 0.2382, 0.5717], ["N", 0.6552, 0.413, 0.5915], ["Al", 0.3051, 0.9689, 0.3386], ["Al", 0.6309, 0.2854, 0.3892], ["O", 0.2846, 0.8413, 0.2928], ["O", 0.5125, 0.3933, 0.2874], ["N", 0.123, 0.9338, 0.3304], ["N", 0.7507, 0.2033, 0.5736], ["N", 0.1576, 0.5522, 0.6438], ["N", 0.044, 0.3074, 0.3807], ["O", 0.5709, 0.9719, 0.2704], ["N", 0.6327, 0.0558, 0.6799], ["Al", 0.113, 0.1792, 0.374], ["N", 0.3509, 0.503, 0.4267], ["Al", 0.2499, 0.0192, 0.2132], ["Al", 0.9469, 0.6738, 0.4616], ["Al", 0.0904, 0.6355, 0.6003], ["O", 0.0557, 0.8242, 0.5015], ["O", 0.0918, 0.6362, 0.4689], ["N", 0.3505, 0.1641, 0.7188], ["Al", 0.0098, 0.7466, 0.7563], ["N", 0.2799, 0.1486, 0.2565], ["Al", 0.7533, 0.7119, 0.7134], ["Al", 0.3023, 0.7894, 0.2308], ["Al", 0.6995, 0.6653, 0.5059], ["N", 0.7927, 0.0741, 0.4587], ["Al", 0.4452, 0.4208, 0.3969], ["N", 0.3929, 0.4846, 0.6072], ["Al", 0.7087, 0.4308, 0.6606], ["N", 0.7651, 0.8139, 0.465], ["N", 0.7873, 0.5607, 0.4958], ["O", 0.8718, 0.4347, 0.646], ["Al", 0.8346, 0.5272, 0.5587], ["N", 0.5134, 0.1399, 0.3437], ["Al", 0.2161, 0.4456, 0.5972], ["O", 0.0034, 0.0955, 0.5282], ["Al", 0.4463, 0.0929, 0.506], ["N", 0.1089, 0.1815, 0.7668], ["N", 0.2289, 0.7956, 0.5675], ["Al", 0.0523, 0.269, 0.5263], ["Al", 0.7633, 0.7605, 0.2665], ["Al", 0.2945, 0.9658, 0.6128], ["Al", 0.975, 0.2549, 0.3152], ["N", 0.3126, 0.421, 0.7059], ["N", 0.2072, 0.4542, 0.5241], ["N", 0.1724, 0.056, 0.8379], ["O", 0.3365, 0.9145, 0.6699], ["O", 0.9705, 0.3236, 0.7097], ["Al", 0.6366, 0.5522, 0.3155], ["Al", 0.5304, 0.74, 0.7524], ["N", 0.5817, 0.661, 0.2789], ["N", 0.1367, 0.971, 0.6131], ["O", 0.5337, 0.8874, 0.6053], ["Al", 0.0484, 0.5337, 0.2665], ["Al", 0.6134, 0.4063, 0.4823], ["Al", 0.6974, 0.0672, 0.6196], ["N", 0.6313, 0.2915, 0.8915], ["N", 0.6501, 0.2219, 0.2537], ["N", 0.9799, 0.4966, 0.5571], ["N", 0.3135, 0.6031, 0.3378], ["Al", 0.4843, 0.8851, 0.6711], ["Al", 0.1833, 0.6675, 0.7821], ["Al", 0.2149, 0.9113, 0.8329], ["N", 0.9066, 0.709, 0.4006], ["Al", 0.7657, 0.2133, 0.4895], ["Al", 0.0005, 0.6138, 0.8577], ["N", 0.5598, 0.125, 0.7805], ["N", 0.0235, 0.7764, 0.828], ["Al", 0.0385, 0.7766, 0.2874], ["N", 0.292, 0.4204, 0.2509], ["N", 0.0388, 0.2879, 0.5935], ["N", 0.4441, 0.0681, 0.5728], ["N", 0.2937, 0.3167, 0.3556], ["Al", 0.6554, 0.8942, 0.4611], ["Al", 0.9224, 0.0104, 0.4692], ["Al", 0.6539, 0.8429, 0.575], ["N", 0.8208, 0.6551, 0.7609], ["N", 0.4205, 0.7296, 0.2283], ["Al", 0.229, 0.2285, 0.7083], ["Al", 0.7518, 0.4649, 0.878], ["Al", 0.9835, 0.1104, 0.6066], ["Al", 0.5306, 0.1888, 0.8415], ["Al", 0.4614, 0.9464, 0.8036], ["N", 0.5886, 0.5937, 0.3781], ["Al", 0.2274, 0.7113, 0.3409], ["N", 0.8383, 0.6715, 0.2934], ["N", 0.6073, 0.2454, 0.5016], ["O", 0.0039, 0.3689, 0.2689], ["O", 0.9007, 0.5678, 0.91], ["Al", 0.793, 0.6987, 0.6213], ["Al", 0.28, 0.5723, 0.6924], ["Al", 0.4356, 0.8903, 0.5511], ["O", 0.7045, 0.8228, 0.7347], ["Al", 0.8427, 0.9968, 0.315], ["N", 0.0433, 0.6246, 0.3206], ["Al", 0.069, 0.4924, 0.5026], ["N", 0.9348, 0.6821, 0.5963], ["N", 0.6851, 0.5896, 0.8582], ["Al", 0.0443, 0.9989, 0.7852], ["O", 0.8508, 0.4768, 0.8239], ["Al", 0.5188, 0.2481, 0.7485], ["Al", 0.9782, 0.1834, 0.7259], ["Al", 0.7415, 0.9418, 0.7832], ["Al", 0.8376, 0.7333, 0.8227], ["N", 0.3336, 0.4013, 0.8312], ["O", 0.7983, 0.991, 0.6012], ["N", 0.3952, 0.0032, 0.8597], ["O", 0.7562, 0.2692, 0.4233], ["Al", 0.6441, 0.1055, 0.3124], ["Al", 0.1999, 0.7997, 0.4974], ["O", 0.5238, 0.3287, 0.8068], ["N", 0.0457, 0.1201, 0.6721], ["N", 0.684, 0.7006, 0.572], ["N", 0.0703, 0.8956, 0.2335], ["Al", 0.4717, 0.5369, 0.6689], ["Al", 0.6974, 0.1629, 0.7343], ["O", 0.8338, 0.8749, 0.3591], ["Al", 0.3263, 0.4734, 0.7727], ["N", 0.6973, 0.3489, 0.7218], ["N", 0.7797, 0.9208, 0.2547], ["N", 0.5303, 0.8241, 0.4131], ["Al", 0.0052, 0.8991, 0.3813], ["O", 0.5301, 0.3395, 0.4245], ["N", 0.2706, 0.8426, 0.3878], ["O", 0.8702, 0.8215, 0.6665], ["Al", 0.7526, 0.735, 0.4007], ["Al", 0.5919, 0.8308, 0.252], ["Al", 0.2251, 0.4385, 0.375], ["Al", 0.0058, 0.4787, 0.6898], ["Al", 0.8268, 0.4932, 0.7616], ["N", 0.6567, 0.5718, 0.6674], ["N", 0.0218, 0.5956, 0.7396], ["Al", 0.4628, 0.6594, 0.385], ["Al", 0.3969, 0.6017, 0.2729], ["N", 0.562, 0.8664, 0.7986], ["H", 0.1911, 0.3889, 0.2492], ["H", 0.3193, 0.4171, 0.2153], ["H", 0.7374, 0.2817, 0.2353], ["H", 0.0027, 0.8605, 0.2053], ["H", 0.6592, 0.2488, 0.9183], ["H", 0.6661, 0.6237, 0.8903], ["H", 0.4074, 0.9873, 0.8957], ["H", 0.1283, 0.0317, 0.8719]]}, "definitions": "The barrier for holes is the channel's valence edge less the insulator's, and that for electrons is the insulator's conduction edge less the channel's. By our own rule, the glass's valence edge passes over one filled level for every 20 anions, which in oxides usually puts it 0.2 to 0.7 eV under the highest, and with nitrogen can put it further. Its conduction edge passes over up to as many empty levels that are spread over fewer than ten atoms.", "run_times": ["r²SCAN and HSE06 on the channel in our DFT code, 2 runs (3 to 12 atoms): 24 to 45 s each on 16 vCPUs (AMD EPYC, Intel Xeon).", "melt, quench and vibrations of the glass with PET-MAD, 6 runs (135 atoms): 2,981 to 3,969 s each on 4 vCPUs (AMD EPYC).", "r²SCAN relaxation of the glass in our DFT code, 6 runs (135 atoms): 101 to 313 s each on 16 vCPUs (AMD EPYC, Intel Xeon).", "levels of the glass in our DFT code, once with HSE06 and twice with dielectric-dependent PBE0, 6 runs (135 atoms): 125 to 267 s each on 16 vCPUs (AMD EPYC).", "melt and quench of the film with PET-MAD, 16 runs (176 atoms): 951 to 3,625 s each on 4 vCPUs (AMD EPYC, Intel Xeon).", "relaxation of the sheet on the film with PET-MAD and D3, 16 runs (212 atoms): 195 to 1,194 s each on 4 vCPUs (AMD EPYC, Intel Xeon).", "r²SCAN+rVV10 relaxation of the stack in our DFT code, 16 runs (212 atoms): 58 to 149 s each on 16 vCPUs (AMD EPYC, Intel Xeon)."]}